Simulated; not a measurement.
{"formula": "ErBi2O4Br", "space_group": "P4/mmm", "property": "large polarons", "method": {"name": "r²SCAN, by Fröhlich's model and Feynman's solution of it, from the band masses, the Born charges and the vibrations at Γ", "program": "our DFT code", "known_error": "In our tests on six simple semiconductors and halides, the electrons' coupling lay within 20% of the value that follows from measurements in five (listed by Devreese, arXiv:cond-mat/0004497) and was half of it in CuCl (whose measured phonon we took from memory), and holes, edges of d or f bands and compounds of Pb, Bi or Po weren't tested; none of those tests used our PAW files with 4f in the core."}, "notes": ["Spin–orbit coupling is left out. Where an edge is made of the levels of Bi or Br, other than s levels, it can change that carrier's mass severalfold, and the other values change with the mass.", "With 4f held in the core, the band edges are those of the other electrons, and the real crystal may have a 4f level between them.", "Masses are in electron masses, at the polar phonons' energy from each band edge, and α is the Fröhlich coupling. The model leaves out short-range forces, which can trap a carrier whatever its α.", "The remaining notes are on the crystal's structure and ground state.", "Er is calculated as trivalent, with its 4f electrons held in the core, so their moment and levels are left out. Its PAW file is pslibrary's, regenerated with an added f projector that was set by agreement with VASP.", "The gap in r²SCAN is typically 20 to 30% too narrow, by our tests.", "With spin–orbit coupling a gap in r²SCAN is usually too narrow, so it needn't be nearer the real one than the gap without.", "The ground state's values with spin–orbit coupling are our DFT code's without it, plus the changes that VASP finds in r²SCAN, since our DFT code can't add it with our PAW files that hold 4f electrons in the core."], "caution": "The crystal's structure or ground state is in some doubt; see the notes after the results.", "structure": {"cell": {"a": 3.858, "c": 9.241}, "sites": [["Er", "1a", 0, 0, 0], ["Bi", "2h", 0.5, 0.5, 0.2666], ["O", "4i", 0, 0.5, 0.1464], ["Br", "1b", 0, 0, 0.5]], "relaxed_in": "r²SCAN", "starting_structure": "a measured one from the Crystallography Open Database"}, "values": {"electron_frohlich_coupling": 1.39, "electron_polaron_binding_meV": 61, "electron_polaron_mass_m_e": 0.34, "hole_frohlich_coupling": 2.67, "hole_polaron_binding_meV": 123, "hole_polaron_mass_m_e": 1.8, "mean_longitudinal_polar_phonon_meV": 44}, "ground_state": {"method": "r²SCAN", "program": "our DFT code", "energy_above_hull_meV_per_atom": 0, "magnetic_order_without_4f_moments": "none"}, "notes_on_the_results": {"notes": ["ε∞ is 5.34 and ε₀ is 23.0, and 1/ε∞ − 1/ε₀, as a mean over directions, is 0.143. The longitudinal polar modes that screen most lie between 12 and 68 meV. One mean stands for them only roughly.", "Electrons, at Γ: the conductivity mass is 0.27, and α uses ⟨√m⟩² = 0.27. Summed over the polar modes, α is 1.39, and with a mean phonon of 44 meV the length √(ħ/2mω) is 18.0 Å. The polaron is bound by 61.5 meV, and its mass is 0.34.", "Holes, at R: the conductivity mass is 0.94, and α uses ⟨√m⟩² = 1.0. Summed over the polar modes, α is 2.67, and with a mean phonon of 44 meV the length √(ħ/2mω) is 9.1 Å. The polaron is bound by 123 meV, and its mass is 1.8. With the band's anisotropy, the coupling adds to the polaron's mass, to first order, as α = 3.12 would in a round band. By direction and band, the masses run from about 0.52 to 3.1 or more, so one mass stands for them only roughly.", "Each band within 0.12 eV of an edge is calculated out to 0.4 Å⁻¹ from it, and interpolated smoothly between the calculated directions. The conductivity mass is from the carriers' mean squared speed in those bands, by Boltzmann's weights. Their kT is set to two fifths of the phonons' energy, so that a parabolic band's current would be carried at that energy.", "For the coupling and the range of masses, a band is taken as a parabola in each direction, which understates α and the polaron's mass where it flattens further out. Where it doesn't reach the phonons' energy, the parabola is fitted where it comes nearest to that, and is rough. In the coupling, a split-off band counts by its Boltzmann factor at 300 K, or is left out if it's over 0.04 eV away and flat in some direction. A polaron's mass is the conductivity mass times the factor that Feynman's whole solution gives for the ellipsoid that best fits its band.", "The remaining notes are on the crystal's structure and ground state.", "The ground state's band edges weren't searched for again with spin–orbit coupling, so its gap with that may be too wide."]}, "run_times": {"this_property": ["Our DFT code, r²SCAN DFPT Γ-point phonons, permittivity and Born charges with their ground state (8 atoms, 100 k-points, 400-point k-mesh for the field's response in a reduced basis, 1,176-point k-mesh for the sum of the electric susceptibility): 68 s on 16 vCPUs (AMD EPYC).", "Our DFT code, r²SCAN single point with band energies, 3 runs (8 atoms, 72 k-points): from 6 s (bands at 7 k-points) to 9 s (bands at 56 k-points) on 4 vCPUs (AMD EPYC), summing to 23 s.", "Our DFT code, r²SCAN single point with band energies (8 atoms, 72 k-points, bands at 169 k-points): 6 s on 16 vCPUs (Intel Xeon).", "Together these used 21 vCPU-minutes."]}}